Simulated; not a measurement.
{"formula": "BaMg2Ti2O7", "space_group": "Imm2", "property": "phonon spectrum", "method": {"name": "harmonic phonons by finite displacements in r²SCAN", "program": "Our DFT code for the forces and phonopy 4.13 for the interpolation, with our own scripts for the force constants and sums", "known_error": "In our tests of r²SCAN, 11 of 136 crystals with a measured structure had an imaginary mode, and in 7 crystals whose lowest mode was at 20i to 73i cm⁻¹, VASP's lay within 9 cm⁻¹ of it."}, "notes": ["The force constants are from frozen waves at 5 distinct wavevectors, on a superlattice that is at least 7 Å across.", "The LO–TO splitting is from Born charges and ε∞ found by perturbation theory in our DFT code with r²SCAN.", "The optical frequencies at Γ are without the shift of the longitudinal modes.", "The zone's boundary is listed only where a wave doubles the cell.", "The dispersion's lines are in the reciprocal axes of the conventional cell, and run from Γ up to the wave that doubles the primitive cell. A point with * is interpolated, which is least sure for the lowest branches, and can make a real mode imaginary. At ζ = 0 the longitudinal modes have their shift for that direction. On a superlattice under 10 Å across, a low mode with * can be off by half or more, as one was in our test of HfVGe.", "A negative frequency is an imaginary one.", "Wavevectors q are in the reciprocal axes of the conventional cell. After ≡ comes the shortest equivalent one.", "The remaining notes are on the crystal's structure and ground state.", "The gap in r²SCAN is typically 20 to 30% too narrow, by our tests."], "caution": "Some of these results are doubtful; see the notes after them.", "values": {"has_imaginary_modes": true, "most_imaginary_frequency_cm-1": -155, "most_imaginary_at": "Γ", "highest_frequency_cm-1": 796, "optical_frequencies_at_gamma_cm-1": [-155, -123, 130, 139, 146, 179, 206, 218, 257, 258, 268, 307, 309, 309, 330, 338, 344, 355, 368, 384, 410, 423, 444, 458, 484, 491, 535, 568, 580, 587, 607, 637, 714], "highest_longitudinal_frequency_at_gamma_cm-1": 783, "frequencies_at_zone_boundary_cm-1": {"q = (0, 0, 1) ≡ (0, 1, 0)": [-139, -132, 76, 94, 100, 107, 113, 171, 176, 188, 203, 210, 260, 268, 298, 301, 332, 338, 355, 356, 376, 377, 410, 422, 426, 467, 467, 489, 529, 558, 568, 597, 607, 620, 718, 758], "q = (0, 1/2, 1/2)": [-134, -120, 72, 113, 120, 149, 187, 202, 207, 237, 256, 258, 285, 302, 306, 319, 326, 329, 342, 346, 350, 365, 403, 409, 427, 442, 450, 483, 506, 559, 586, 586, 608, 641, 792, 796], "q = (1/2, 1/2, 0)": [82, 108, 127, 166, 191, 213, 223, 231, 261, 268, 281, 292, 316, 329, 334, 344, 351, 354, 357, 383, 391, 413, 424, 442, 451, 477, 478, 489, 497, 506, 570, 571, 631, 634, 688, 740], "q = (1/2, 0, 1/2)": [102, 102, 113, 180, 180, 191, 195, 222, 237, 241, 257, 264, 296, 301, 324, 341, 359, 362, 378, 397, 412, 419, 420, 437, 442, 444, 460, 463, 566, 570, 582, 585, 618, 637, 782, 795]}, "dispersion_cm-1": {"(ζ, 0, 0)": {"ζ = 0": [-123, 0, 0, 0, 130, 139, 146, 179, 206, 218, 219, 257, 268, 307, 309, 309, 330, 338, 344, 355, 368, 384, 404, 410, 423, 458, 484, 491, 535, 551, 580, 587, 607, 637, 714, 721], "ζ = 1/2*": [82, 108, 126, 171, 189, 204, 223, 243, 253, 273, 277, 293, 317, 325, 337, 345, 349, 355, 358, 382, 391, 412, 430, 435, 452, 477, 477, 492, 497, 505, 570, 570, 630, 636, 688, 740], "ζ = 1": [-139, -132, 76, 94, 100, 107, 113, 171, 176, 188, 203, 210, 260, 268, 298, 301, 332, 338, 355, 356, 376, 377, 410, 422, 426, 467, 467, 489, 529, 558, 568, 597, 607, 620, 718, 758]}, "(0, ζ, 0)": {"ζ = 0": [-155, -123, 0, 0, 0, 130, 139, 149, 180, 206, 218, 257, 258, 268, 309, 309, 329, 338, 344, 355, 356, 368, 407, 423, 444, 458, 477, 491, 500, 568, 580, 586, 607, 637, 698, 768], "ζ = 1/2*": [-149, -126, 46, 52, 70, 122, 134, 154, 176, 202, 207, 243, 259, 264, 301, 305, 332, 337, 348, 363, 365, 369, 409, 422, 435, 464, 471, 488, 516, 568, 569, 594, 607, 627, 708, 764], "ζ = 1": [-139, -132, 76, 94, 100, 107, 113, 171, 176, 188, 203, 210, 260, 268, 298, 301, 332, 338, 355, 356, 376, 377, 410, 422, 426, 467, 467, 489, 529, 558, 568, 597, 607, 620, 718, 758]}, "(0, 0, ζ)": {"ζ = 0": [-155, -123, 0, 0, 0, 139, 139, 146, 179, 206, 218, 258, 263, 274, 307, 309, 309, 330, 338, 345, 355, 384, 387, 410, 444, 458, 466, 484, 522, 535, 568, 587, 607, 629, 714, 783], "ζ = 1/2*": [-134, -120, 72, 113, 119, 162, 167, 207, 211, 235, 257, 259, 281, 305, 309, 316, 325, 333, 340, 344, 352, 363, 403, 411, 427, 430, 464, 476, 513, 551, 586, 586, 614, 639, 793, 795], "ζ = 1": [-139, -132, 76, 94, 100, 107, 113, 171, 176, 188, 203, 210, 260, 268, 298, 301, 332, 338, 355, 356, 376, 377, 410, 422, 426, 467, 467, 489, 529, 558, 568, 597, 607, 620, 718, 758]}}, "density_of_states": {"bin_width_cm-1": 40, "percent_of_modes": [0, 2, 6, 3, 6, 7, 8, 7, 11, 8, 8, 7, 5, 3, 6, 3, 2, 1, 2, 3], "percent_imaginary": 1.5}, "mean_frequency_cm-1": null, "zero_point_energy_meV_per_atom": null, "vibrational_entropy_J_per_K_mol_atoms": null, "isochoric_heat_capacity_J_per_K_mol_atoms": null}, "structure": {"cell": {"a": 3.991, "b": 16.661, "c": 4.143}, "sites": [["Ba", "2a", 0, 0, 0], ["Mg", "4d", 0, 0.25, 0.4732], ["Ti", "4d", 0, 0.3839, 0.0185], ["O", "2b", 0, 0.5, 0.9703], ["O", "4d", 0, 0.1206, 0.473], ["O", "4d", 0, 0.2671, 0.9686], ["O", "4d", 0, 0.3793, 0.4537]], "relaxed_in": "r²SCAN", "starting_structure": "a calculated one from the Alexandria database"}, "ground_state": {"method": "r²SCAN", "program": "our DFT code", "energy_above_hull_meV_per_atom": 28, "magnetic_order": "none"}, "notes_on_the_results": {"notes": ["There are imaginary modes at 3 of the 5 wavevectors that were calculated. The lowest calculated mode is 155i cm⁻¹ at Γ. It has 54% of its kinetic energy on Ti and 40% on O, and moves the atoms mostly along a. O moves furthest. So the crystal would distort at 0 K, unless zero-point motion prevents it. Heat can make such a structure stable, which harmonic phonons can't show.", "The sums over the modes don't count as values, since they need every mode to be real. With every imaginary mode, which is 1.5% of all, taken as a real one of the same size, the sums over the zone give a mean frequency of 367 cm⁻¹, a zero-point energy of 68.2 meV per atom, and at 298 K an entropy of 17.8 and a heat capacity of 18.9 J/(K·mol of atoms). The lowest gap in the spectrum runs from 656 to 688 cm⁻¹."]}, "run_times": {"this_property": ["Our DFT code, r²SCAN single point, 25 runs (12 atoms, 192 k-points): 19 to 30 s each on 4 vCPUs (AMD EPYC), summing to 11 min.", "Our DFT code, r²SCAN single point, 73 runs (24 atoms, 96 k-points): 11 to 31 s each on 16 vCPUs (AMD EPYC), summing to 24 min.", "Our DFT code, r²SCAN DFPT permittivity and Born charges with their ground state (12 atoms, 64 k-points, further k-points of its own for the field's response): 13 s on 16 vCPUs (AMD EPYC).", "phonopy, phonon spectrum and thermal properties from given force constants (12 atoms): 7 s on 4 vCPUs (AMD EPYC).", "phonopy, phonon density of states from given force constants (12 atoms): 4 s on 4 vCPUs (AMD EPYC).", "phonopy, phonon dispersion from given force constants (12 atoms): 1 s on 4 vCPUs (AMD EPYC).", "Together these used 7.1 vCPU-hours."]}}